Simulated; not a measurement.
{"formula": "NaUO2(AsO4)", "space_group": "P-1", "property": "refractive index and optical absorption", "method": {"name": "r²SCAN by independent particles, moved to HSE06's gap, without excitons, local fields, phonons or spin–orbit coupling", "program": "dft", "known_error": "In our tests on 54 crystals with direct gaps over 1.2 eV, it missed the refractive index measured below the gap by 3% on average, while Abbe numbers were about a quarter too high, and absorption near the edge was often only half the measured."}, "notes": ["The onsets share the error of HSE06's gap.", "Coordinates of k are in the reciprocal axes of the conventional cell.", "The remaining notes are on the crystal's structure and ground state.", "Where empty 5f levels set the gap, that in r²SCAN can be far narrower than a hybrid functional's, and we haven't tested it against measurement.", "With spin–orbit coupling a gap in r²SCAN is usually too narrow, so it needn't be nearer the real one than the gap without."], "caution": "Some of these results are doubtful; see the notes after them.", "values": {"refractive_index_at_long_wavelengths": 1.72, "electronic_permittivity": 2.95, "refractive_index_at_589_nm": 1.74, "refractive_index_at_589_nm_by_polarisation": {"at 29° from c": 1.71, "at 31° from b": 1.75, "at 59° from a": 1.77}, "birefringence_at_long_wavelengths": 0.069, "birefringence_at_589_nm": 0.066, "abbe_number": 40, "onset_of_direct_absorption_at_1_per_μm_eV": 4.67, "onset_above_band_gap_eV": 0.29, "onset_of_direct_absorption_at_10_per_μm_eV": 5.38, "direct_absorption_at_589_nm_per_μm": 0, "efficiency_of_an_ideal_solar_cell_0.5_μm_thick_by_direct_absorption_percent": 0.0}, "structure": {"cell": {"a": 5.377, "b": 5.748, "c": 9.693, "alpha": 92.5, "beta": 98.39, "gamma": 103.12}, "sites": [["Na", "2i", 0.0785, 0.4779, 0.7942], ["U", "1a", 0, 0, 0], ["U", "1h", 0.5, 0.5, 0.5], ["As", "2i", 0.4407, 0.026, 0.7366], ["O", "2i", 0.1873, 0.4368, 0.3929], ["O", "2i", 0.1806, 0.3094, 0.018], ["O", "2i", 0.2547, 0.8984, 0.8528], ["O", "2i", 0.2477, 0.885, 0.1835], ["O", "2i", 0.3407, 0.2638, 0.6745], ["O", "2i", 0.4035, 0.8104, 0.608]], "relaxed_in": "r²SCAN", "starting_structure": "a guess, made by putting other elements into another crystal's structure, and relaxing or resizing it with learned potentials"}, "ground_state": {"method": "r²SCAN", "program": "dft", "energy_above_hull_meV_per_atom": 0, "magnetic_order": "none"}, "notes_on_the_results": {"notes": ["Every transition is moved up by 1.92 eV, which makes the least direct gap 4.38 eV, as in HSE06. That is also its band gap.", "The transition across r²SCAN's least direct gap, at the zone-boundary point k = (0.5, −0.5, 0), is forbidden or nearly so: its Kane energy 2|p|²/m is under 0.01 eV. No transition at that point up to 3.0 eV higher has a mean Kane energy of 1 eV.", "Some polarisation reaches 1 per μm at 4.64 eV, and at 5.05 eV all of them do, a spread of 0.40 eV. The first polarisation lies at 42° from c and the last at 43° from b, 70° apart. In between, the strongest absorption falls back to 1.7 per μm, at 4.91 eV.", "Up to 11 eV, the mean ε₂, smoothed by 0.1 eV, has peaks of 1.6 at 5.7 eV and 3.8 at 9.6 eV.", "With an empty 5f shell, the real absorption can begin far under HSE06's gap. UO₃'s begins about 1 eV under it (Wei et al., Chem. Sci. 16, 6744, 2025), and uranyl salts absorb from 2.5 eV (Skrodzki et al., Sci. Rep. 8, 11629, 2018), though our HSE06 gives UO₂F₂ a gap of 5.0 eV. If p, d or f levels of uranium form a band edge, spin–orbit coupling mixes them, which can brighten a weak or forbidden transition, though not one that parity forbids, and can shrink the spread between polarisations. r²SCAN misplaces the f levels of uranium, so the transitions from or to them are unreliable.", "Spin–orbit coupling, which is left out, narrows the least direct gap by 0.23 eV, and may move the onsets by as much.", "A uranyl group also absorbs light from about 2.5 eV (Skrodzki et al., 2018, Sci. Rep. 8, 11629), by an excitation within the group, which a band gap leaves out."]}, "run_times": {"this_property": ["HSE06 single point with band energies (18 atoms, 32 k-points, bands at 4 k-points): 1.9 min on 16 vCPUs (AMD EPYC).", "r²SCAN single point with independent-particle optics (18 atoms, 72 k-points, 158 bands, k·p interpolation between the k-points): 61 s on 16 vCPUs (Intel Xeon).", "r²SCAN single point with independent-particle optics (18 atoms, 72 k-points, 1 k-point for the optics, 51 empty bands): 19 s on 16 vCPUs (Intel Xeon).", "Together these used 51 vCPU-minutes."]}}